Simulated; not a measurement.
{"formula": "NpTe", "space_group": "Fm-3m", "property": "orbital make-up of the electronic states", "method": {"name": "r²SCAN+rVV10, with Löwdin's projections of the states", "program": "our DFT code", "known_error": "In our tests on 61 crystals, our DFT code and VASP agreed within 0.05 eV on a centre and 1 point on a share nine times in ten, but another choice of orbitals often changes a share by 10 to 60% of itself, and typically moves a centre by 0.1 eV, or by 0.3 for an early metal's d and 0.7 for a metal's p."}, "notes": ["Our DFT code projects the states on free atoms' orbitals, made orthogonal by Löwdin's method, and our own script averages over energy, so counts and shares are approximate.", "A shell's centre is the mean energy of the middle 80% of its filled states, over all its element's atoms, and its marks are the means around their 10% and 90% points. Its count includes its share of the bonds, so a formally empty shell has one too.", "Energies are from the Fermi level, and states are counted down to −12 eV, or −17 for Np 6d, Te 5s and Te 5p. A shell may have gaps between its marks, so its centre is a mean and needn't be a level. Weight in a distant band can pull a mark far out, and the centre too.", "In reality the 5f states of Np are much changed by spin–orbit coupling and by correlation, which are left out, so their figures are only a rough guide.", "Densities of states are of both spins, and are converged to about 5%, except beside narrow peaks and in dips. Those at the Fermi level are averaged over about 0.1 eV, so beside a steep edge they take in its tail.", "The rest of the states lies in shells that aren't named, such as most elements' outer s, or in no orbital, as between the atoms. Most metals' empty p shells aren't projected on, so their neighbours' counts and shares take in part of that weight.", "The d shell of Np is wide enough to take in part of the neighbours' states, so its weight in the filled states and at the Fermi level can be too high.", "These states are calculated without spin–orbit coupling, which would split Te 5p.", "The remaining notes are on the crystal's structure and ground state.", "A partly filled 5f shell has several states in r²SCAN, and a calculation can end in one that is up to 0.1 eV per atom above the lowest, with another gap and another ranking of the magnetic orders. In our tests, r²SCAN's volumes for metals with moments on uranium, plutonium or americium ran from 6% too small to 15% too large.", "The ground state's moments on neptunium are the spins alone, without the orbital moments that spin–orbit coupling brings. The real moments on neptunium, and their order, may be quite different, and in many such metals they vanish.", "DFT can miss strong correlation in the 5f bands of neptunium, so the real states at the Fermi level may be quite different.", "r²SCAN+rVV10 can give a metal moments that are too large, or that the real one lacks, and can choose the wrong order."], "caution": "The crystal's structure or ground state is in some doubt; see the notes after the results.", "structure": {"cell": {"a": 6.271}, "sites": [["Np", "4a", 0, 0, 0], ["Te", "4b", 0.5, 0.5, 0.5]], "relaxed_in": "r²SCAN+rVV10", "starting_structure": "a calculated one from the Materials Project"}, "values": {"filled_shells": {"Np 6d": {"electrons_per_atom": 2.3, "centre_eV": null, "lower_mark_eV": null, "upper_mark_eV": -0.3}, "Np 5f": {"electrons_per_atom": 4.3, "centre_eV": -1.33, "lower_mark_eV": -2.0, "upper_mark_eV": -1.0}, "Te 5s": {"electrons_per_atom": 1.5, "centre_eV": -12.34, "lower_mark_eV": -12.7, "upper_mark_eV": -11.9}, "Te 5p": {"electrons_per_atom": 4.2, "centre_eV": -4.13, "lower_mark_eV": -5.4, "upper_mark_eV": -3.3}}, "states_at_the_fermi_level_per_eV_per_atom": 0.8, "mean_states_per_eV_per_atom_in_ranges_from_the_fermi_level": {"−1.5 to 0 eV": 1.59, "−0.3 to 0 eV": 0.67, "0 to 0.3 eV": 1.01, "0 to 1.5 eV": 1.62}, "shares_at_the_fermi_level_percent": {"Np 6d": 47, "Np 5f": 44, "Te 5p": 5, "the rest": 5}, "states_at_the_fermi_level_per_eV_per_atom_of_its_element": {"Np 6d": 0.74, "Np 5f": 0.7, "Te 5s": 0.004, "Te 5p": 0.072}}, "ground_state": {"method": "r²SCAN+rVV10", "program": "our DFT code", "energy_above_hull_meV_per_atom": 0, "magnetic_order": "antiferromagnetic", "kind_of_order_is_decided_in_this_method": false}, "notes_on_the_results": {"notes": ["Part of Np 6d lies far down, among the s bands, which pull its lower mark down to −9.9 eV, and can pull its centre too, which comes out at −3.46 eV, so neither is given as a value.", "Within 1.5 eV of the Fermi level the density of states, per eV and atom and averaged over about 0.1 eV, is highest (7.03) at −1.35 eV. It stays above half of that from −1.48 to −1.23 eV. Within 1.5 eV of the Fermi level it is lowest (0.29) at −0.85 eV.", "The remaining notes are on the crystal's structure and ground state.", "In its magnetic order, a distortion strains the crystal by up to 1.8%, which is averaged out in the structure that is given.", "Its orders lie further apart than couplings of spins could put them, mostly by their fillings of the 5f orbitals, so the order is in doubt."]}, "run_times": {"this_property": ["Our DFT code, r²SCAN+rVV10 single point with density of states (4 atoms, 10×10×10 k-mesh, 18×18×18 k-mesh for the density of states, spin-polarised): 58 s on 16 vCPUs (Intel Xeon)."]}}